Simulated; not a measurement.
{"formula": "La5Re2O12", "space_group": "C2/m", "property": "Bader charges", "method": {"name": "r²SCAN, with Bader's analysis of the density", "program": "our DFT code", "known_error": "In our tests on over 100 crystals, our DFT code's and VASP's mean charges of an element differed by 0.01 e in the median, and by about 0.3 e at most, in perchlorates, where our DFT code's match a calculation with all the electrons."}, "notes": ["Sites are numbered by element in the order of the structure's list, and are given only where an element's atoms differ by 0.05 e or more.", "A Bader charge is not an oxidation state: in a salt it's usually smaller, and in an alloy it also counts how the atoms share the space.", "Our own script averages the atoms' charges, and gives any maximum of the density on a bond between two like atoms of a non-metal or metalloid to those atoms.", "The values leave out spin–orbit coupling.", "The remaining notes are on the crystal's structure and ground state.", "The magnetic orders were compared without spin–orbit coupling, which is strong on Re, and can change which is lowest.", "r²SCAN can choose the wrong magnetic order, or give one to a crystal that really has none."], "caution": "The crystal's structure or ground state is in some doubt; see the notes after the results.", "structure": {"cell": {"a": 13.101, "b": 5.787, "c": 7.988, "beta": 107.86}, "sites": [["La", "2a", 0, 0, 0], ["La", "4i", 0.3098, 0, 0.146], ["La", "4i", 0.3142, 0, 0.6686], ["Re", "4h", 0, 0.2143, 0.5], ["O", "4i", 0.0013, 0, 0.695], ["O", "4i", 0.4991, 0, 0.3392], ["O", "8j", 0.1564, 0.2508, 0.0787], ["O", "8j", 0.1562, 0.2455, 0.5762]], "relaxed_in": "r²SCAN", "starting_structure": "a calculated one from the Alexandria database"}, "values": {"mean_charges_e": {"La": 2.15, "Re": 2.28, "O": -1.27}, "charges_of_unlike_sites_e": {"La1": 2.18, "La2": 2.12, "La3": 2.16, "O1": -1.14, "O2": -1.24, "O3": -1.38, "O4": -1.25}, "mean_basin_volumes_Å3": {"La": 18.9, "Re": 10.6, "O": 14.4}}, "ground_state": {"method": "r²SCAN", "program": "our DFT code", "energy_above_hull_meV_per_atom": 41, "magnetic_order": "antiferromagnetic"}, "notes_on_the_results": {"notes": ["The remaining notes are on the crystal's structure and ground state.", "Without a U, the gap in r²SCAN of a compound with moments on an open d shell can be several times too narrow."]}, "run_times": {"this_property": ["Our DFT code, r²SCAN single point with Bader charges (38 atoms, 72 k-points, spin-polarised): 2.3 min on 16 vCPUs (Intel Xeon)."]}}